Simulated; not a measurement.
{"formula": "Mn2Mo3O8", "space_group": "P6_3mc", "property": "relaxed structure and ground state", "method": {"name": "rVV10", "program": "VASP 6.6.1", "in_general": "The crystal is relaxed with density functional theory in VASP, a plane-wave PAW code, using rVV10, a nonlocal van der Waals functional, with spin. DFT starts from a learned potential's guess (PET-MAD or PET-OMat) where that lies near the starting structure, and from the starting structure too where the guess goes far. A few collinear magnetic orders are tried wherever a moment survives, and the relaxation keeps the starting symmetry unless such an order lowers it. All this is at 0 K, for perfectly ordered crystals, without zero-point energy, spin–orbit coupling or a Hubbard U. VASP gives the energies, forces and stresses, and our own optimiser moves the atoms and the cell, with the stress corrected for the finite cutoff.", "caveats": ["This functional's exchange is a GGA's, which makes a magnetic insulator's gap far too narrow, or closes it. In our test rev-vdW-DF2 gave NiCl₂ 1.0 eV, where HSE06 gave 4.2."]}, "notes": ["This functional's exchange is a GGA's, which makes a magnetic insulator's gap far too narrow, or closes it. In our test rev-vdW-DF2 gave NiCl₂ 1.0 eV, where HSE06 gave 4.2."], "structure": {"cell": {"a": 5.868, "c": 10.176}, "sites": [["Mn", "2b", "1/3", "2/3", 0], ["Mn", "2b", "1/3", "2/3", 0.4313], ["Mo", "6c", 0.1458, 0.8542, 0.6998], ["O", "2a", 0, 0, 0.0591], ["O", "2b", "1/3", "2/3", 0.8026], ["O", "6c", 0.1645, 0.8355, 0.3181], ["O", "6c", 0.4884, 0.5116, 0.5866]], "relaxed_in": "rVV10", "starting_structure": "a measured one from the Crystallography Open Database", "before_relaxation": {"space_group": "P6_3mc", "cell": {"a": 5.8, "c": 10.242}, "sites": [["Mn", "2b", "1/3", "2/3", 0], ["Mn", "2b", "1/3", "2/3", 0.4382], ["Mo", "6c", 0.1459, 0.8541, 0.702], ["O", "2a", 0, 0, 0.0642], ["O", "2b", "1/3", "2/3", 0.8036], ["O", "6c", 0.1646, 0.8354, 0.3166], ["O", "6c", 0.4874, 0.5126, 0.5918]]}}, "values": {"volume_Å3_per_atom": 11.67, "density_g_per_cm3": 5.75, "formation_energy_eV_per_atom": -1.955, "band_gap_eV": 0.51, "least_direct_gap_eV": 0.67, "magnetic_order": "ferrimagnetic", "net_spin_moment_μB_per_formula_unit": 0.0, "largest_atomic_spin_moment_μB": 3.85}, "measured": ["Measured at an unlisted temperature: a = 5.800 Å and c = 10.242 Å (Abe et al., Journal of Solid State Chemistry, 2009; COD 1563739). The relaxed volume is 1.7% larger. In the measured cell, the relaxed fractional coordinates put every atom within 0.05 Å of its measured place."], "notes_on_the_results": {"notes": ["Relaxed Mn₂Mo₃O₈: space group P6_3mc, 26 atoms in the primitive cell, 11.67 Å³ per atom, 5.75 g/cm³", "Neighbours: Mn1 has 4 O at 2.01 Å [MnO₄ tetrahedron, angles 102 to 116°]. Mn2 has 6 O (3 at 2.07 and 3 at 2.23 Å) [MnO₆ octahedron, angles 75 to 96°]. Mo has 6 O at 1.99 to 2.17 Å and 2 Mo at 2.57 Å [MoO₆ octahedron, angles 78 to 101°]. O1 has 3 Mo at 2.06 Å. O2 has 1 Mn at 2.01 Å and 3 Mo at 2.17 Å. O3 has 2 Mo at 1.99 Å and 1 Mn at 2.07 Å. O4 has 2 Mn at 2.01 and 2.23 Å and 2 Mo at 2.11 Å. The shortest Mn–Mo distance is 3.33 Å and Mn–Mn 3.46 Å.", "DFT ends in this structure from the starting structure. From a learned potential's guess it ends with 20 of the 26 atoms over 0.15 Å from their places here, by up to 0.50 Å for O, in a cell that is strained by up to 5%. That is 1290 meV higher for all 26 atoms together, though on another k-mesh.", "Formation energy: −1.955 eV per atom, from antiferromagnetic γ-Mn (space group I4/mmm, not its usual form), bcc Mo (space group Im-3m) and O₂ molecules.", "Magnetism: ferrimagnetic, with no net moment. Spins are opposed in all of the Mn1–Mn2 pairs at 3.46 Å and in all at 4.39 Å. The moments within atomic spheres, whose radii are about 0.4 of each atom's shortest bond and so grow with it, are Mn1 3.76, Mn2 −3.85, O2 0.04 μB.", "This is the lowest state found from 11 collinear starts. On the structure relaxed from parallel spins, rougher runs with fewer k-points give the states these energies in meV per Mn, by the share of pairs that are opposed: this order (all of Mn1–Mn2 at 3.47 Å, all at 4.38 Å and none of Mn1–Mn1 at 6.12 Å), −40; all of Mn1–Mn2 at 3.47 Å, none at 4.38 Å and all of Mn1–Mn1 at 6.12 Å, −37; 2/3 of Mn1–Mn2 at 3.47 Å, none at 4.38 Å and 2/3 of Mn1–Mn1 at 6.12 Å, −33; parallel, 0. With each relaxed and with the full k-points, this state lies 42 meV per Mn below parallel spins. The list leaves out further states, from −32 up.", "Band gap (rVV10): 0.51 eV, from the top of the valence bands at M in the spin of the negative moments to the bottom of the conduction bands at M in the other. The least direct gap within one spin is 0.67 eV, at M."]}, "run_times": {"this_calculation": ["VASP, rVV10 single point, 35 runs (spin-polarised): from 89 s (26 atoms, 48 k-points, light settings) to 25 min (52 atoms, 54 k-points) on 32 vCPUs, summing to 3.9 h.", "The learned potential PET-OMat, finite-difference Hessian to precondition DFT's relaxation, 9 runs: from 10 s (26 atoms) to 14 s (52 atoms) on 4 vCPUs, summing to 1.7 min.", "VASP, rVV10 relaxation, 9 runs (spin-polarised): from 9.7 min (26 atoms, 48 k-points, 5 steps) to 82 min (26 atoms, 75 k-points, 20 steps) on 32 vCPUs, summing to 3.7 h.", "VASP, rVV10 single point with band energies (26 atoms, 75 k-points, bands at 106 k-points, spin-polarised): 21 min on 32 vCPUs (AMD EPYC).", "Together these used 257 vCPU-hours."]}}